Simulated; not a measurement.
{"formula": "Ca3Rh6Sn5", "space_group": "Pmmn", "property": "plasma frequency and Fermi velocity", "method": {"name": "r²SCAN", "program": "The DFT code and BoltzTraP2 26.3.1", "known_error": "In our tests on 28 metals, its plasma frequencies missed the measured ones by 13% in the median and were mostly too high, most of all in the magnets Fe and FeSn, at 1.7 and 2.6 times the measured."}, "notes": ["BoltzTraP2 interpolated the bands from 460 irreducible k-points. The sums over the Fermi surface are at 300 K, without spin–orbit coupling. The plasma frequency is Drude's, unscreened. All electrons are taken to have one mean free path λ, which isn't calculated. Correlations that make electrons heavier are left out."], "values": {"plasma_frequency_eV": 2.64, "rms_fermi_velocity_1e5_m_per_s": 4.11, "resistivity_times_mean_free_path_1e-16_ohm_m2": 30.7, "lowest_plasma_frequency_eV": 1.47, "highest_plasma_frequency_eV": 3.74, "resistivity_times_mean_free_path_along_best_axis_1e-16_ohm_m2": 15.8, "resistivity_times_mean_free_path_along_worst_axis_1e-16_ohm_m2": 85.2}, "structure": {"origin_choice": 2, "cell": {"a": 4.315, "b": 13.53, "c": 9.917}, "sites": [["Ca", "2a", 0.25, 0.25, 0.2312], ["Ca", "4e", 0.25, 0.5806, 0.255], ["Rh", "2b", 0.25, 0.75, -0.0045], ["Rh", "2b", 0.25, 0.75, 0.5199], ["Rh", "4e", 0.25, 0.0831, 0.9976], ["Rh", "4e", 0.25, 0.5482, 0.594], ["Sn", "2a", 0.25, 0.25, 0.8596], ["Sn", "4e", 0.25, 0.132, 0.5061], ["Sn", "4e", 0.25, 0.5822, 0.8536]], "relaxed_in": "r²SCAN", "starting_structure": "a calculated one from the Alexandria database"}, "ground_state": {"method": "r²SCAN", "program": "dft", "energy_above_hull_meV_per_atom": 13, "magnetic_order": "none"}, "notes_on_the_results": {"notes": ["The plasma frequency is 3.74 eV along a, 2.18 along b and 1.47 along c, with a root mean square of 2.64. On their own k-mesh, these sums have 0.33 states per eV and atom at the Fermi level.", "The resistivity times λ is 15.8 × 10⁻¹⁶ Ω m² along a, 44.3 along b and 85.2 along c, with a harmonic mean of 30.7."]}, "run_times": {"this_property": ["r²SCAN single point with band energies, 7 runs (28 atoms, 84 k-points): from 24 s (bands at 78 k-points) to 3.1 min (bands at 320 k-points) on 16 vCPUs, summing to 11 min.", "BoltzTraP2, band interpolation and Boltzmann transport, 4 runs (28 atoms, 12 bands): from 3 s (36 irreducible k-points) to 4 s (460 irreducible k-points) on 4 vCPUs (AMD EPYC), summing to 13 s.", "Together these used 2.8 vCPU-hours."]}}